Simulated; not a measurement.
{"formula": "Au2Ga2Bi", "space_group": "I4/mmm", "property": "optical response and colour of a metal", "method": {"name": "r²SCAN", "program": "dft", "known_error": "In our tests on 21 metals, its reflectance near 633 nm missed the measured one by 4 percentage points in the median, but by 19 to 28 in copper, TiN and AuAl₂, and in an earlier test by 38 in VN."}, "notes": ["The spectrum is that of independent particles, without local fields or spin–orbit coupling. The free electrons' damping isn't calculated, but taken as 0.1 eV. The transitions between bands are smeared by 0.1 eV, and their lifetimes, which would smooth peaks and dips, are left out.", "A reflectance is a flat surface's at normal incidence, and the colour is that of its mirror reflection in daylight. They and ε are means over polarisations. The film is free-standing and has that mean ε, and the sunlight is AM1.5G. The sphere is far smaller than the wavelength, and a value for a range is a mean over photon energy. The dip is the lowest clear local minimum from 390 to 750 nm, and its place is only rough.", "r²SCAN puts the filled d bands of Au too high, so any transitions from them begin too low, in a true metal by some tenths of an eV.", "The lowest plasmon is taken as the first energy at which ε₁ rises through zero with an ε₂ under 2, or under 5 if that zero is sharp. The strongest peak of energy loss can lie far higher. Over 8 eV ε₁ often grazes zero, so the plasmon can be many eV wide, and another zero could have counted. Its energy hasn't been tested against measurement."], "values": {"unscreened_plasma_energy_of_free_electrons_eV": 7.27, "least_unscreened_plasma_energy_over_polarisations_eV": 6.11, "polarisation_of_plasmon_and_onset": "across c", "lowest_plasmon_eV": 11.76, "interband_onset_eV": null, "reflectance_percent": {"450 nm": 70, "550 nm": 72, "633 nm": 71, "650 nm": 72}, "permittivity_at_633_nm": {"ε1": -18, "ε2": 23}, "dip_in_reflectance": {"wavelength_nm": 460, "reflectance_percent": 70}, "interband_ε2": {"0.5 eV": 54, "0.75 eV": 79, "1 eV": 60, "1.25 eV": 46, "1.5 eV": 35, "2 eV": 22, "3 eV": 13, "5 eV": 5.1}, "plasmonic_quality_−ε1/ε2_at_633_nm": 0.76, "colour_CIELAB": {"L*": 88, "a*": -1, "b*": 1, "C*": 1}, "sunlight_absorbed_by_an_opaque_piece_percent": 24, "daylight_through_a_10_nm_film_percent": 16, "width_of_hyperbolic_range_eV": 0.0, "absorption_of_a_small_sphere_in_water_um2_per_um3": {"400 to 700 nm": 9.6, "700 to 1350 nm": 2.6}, "mean_interband_ε2_from_800_to_2500_nm": 57}, "structure": {"cell": {"a": 4.045, "c": 12.432}, "sites": [["Au", "4e", 0, 0, 0.3856], ["Ga", "4d", 0, 0.5, 0.25], ["Bi", "2a", 0, 0, 0]], "relaxed_in": "r²SCAN", "starting_structure": "a calculated one from the Alexandria database"}, "ground_state": {"method": "r²SCAN", "program": "dft", "energy_above_hull_meV_per_atom": 97, "magnetic_order": "none"}, "notes_on_the_results": {"notes": ["The free electrons' plasma energy is 7.27 eV (7.8 across c and 6.1 along c). The plasmon is given for light polarised across c, where the crystal conducts best. With the transitions between bands, the lowest plasmon lies at 11.76 eV, where that polarisation's ε₁ rises through zero and ε₂, with the free electrons' part, is 1.2.", "Up to 8 eV, the mean ε₂ of the transitions between bands has a local peak of 79 at 0.8 eV. For light polarised across c, the ε₂ of the transitions between bands is already over 1 at 0.3 eV, the lowest energy that is looked at, so no onset is given. A clear window, in which it stays under 1 just above the plasmon, is looked for only where the plasmon lies under 5 eV.", "At 633 nm, by axis, ε is −24 + 24i across c and −4.8 + 21i along c. Depending on the polarisation, it reflects 77% across c and 59% along c, a contrast of 18 points.", "The absorption of a small sphere of it in water has no strong, clear peak between 0.5 and 5 eV, but rises to 102 μm² per μm³ by 5 eV. The sphere's plasmon needs ε₁ near −3.5 and a small ε₂."]}, "run_times": {"this_property": ["r²SCAN single point with independent-particle optics (5 atoms, 576 k-points, 71 bands, k·p interpolation between the k-points): 38 s on 4 vCPUs (AMD EPYC)."]}}